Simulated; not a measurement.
{"formula": "CaB4O7", "space_group": "P2_1/c", "property": "relaxed structure and ground state", "method": {"name": "PBE0", "program": "dft", "in_general": "The crystal is relaxed with density functional theory in a plane-wave PAW code, using PBE0, a hybrid functional with a quarter of exact exchange, with spin. DFT starts from a learned potential's guess (PET-MAD or PET-OMat) where that lies near the starting structure, and from the starting structure too where the guess goes far. A few collinear magnetic orders are tried wherever a moment survives, and the relaxation keeps the starting symmetry unless such an order lowers it. All this is at 0 K, for perfectly ordered crystals, without zero-point energy, spin–orbit coupling, a Hubbard U or long-range dispersion forces. Here r²SCAN relaxes each crystal first and searches its magnetic orders. PBE0 then relaxes it again on a coarser k-mesh, and its energy is corrected to the usual mesh by the change that r²SCAN shows between the two. In HSE06, where we tested it, that leaves an error of about 2 meV per atom in an insulator, and up to 20 in a metal. Where both functionals give a crystal no moments and a gap of over 0.15 eV, and r²SCAN shows that the coarser mesh displaces its structure, that is corrected in the same way."}, "structure": {"cell": {"a": 7.866, "b": 9.866, "c": 14.43, "beta": 120.93}, "sites": [["Ca", "4e", 0.0093, 0.114, 0.3437], ["Ca", "4e", 0.3547, 0.0823, 0.0594], ["B", "4e", 0.0828, 0.5721, 0.6823], ["B", "4e", 0.1309, 0.7106, 0.5532], ["B", "4e", 0.2254, 0.1118, 0.8022], ["B", "4e", 0.2238, 0.1765, 0.2089], ["B", "4e", 0.2745, 0.6726, 0.8696], ["B", "4e", 0.2899, 0.5842, 0.0356], ["B", "4e", 0.2989, 0.1103, 0.6524], ["B", "4e", 0.4366, 0.7093, 0.5424], ["O", "4e", 0.0031, 0.1502, 0.9234], ["O", "4e", 0.0749, 0.029, 0.803], ["O", "4e", 0.1264, 0.6516, 0.046], ["O", "4e", 0.1564, 0.2461, 0.2651], ["O", "4e", 0.196, 0.0448, 0.1792], ["O", "4e", 0.2171, 0.5771, 0.9171], ["O", "4e", 0.2148, 0.6714, 0.7627], ["O", "4e", 0.2627, 0.6379, 0.5403], ["O", "4e", 0.2681, 0.0414, 0.7243], ["O", "4e", 0.3083, 0.0557, 0.5701], ["O", "4e", 0.3112, 0.251, 0.6607], ["O", "4e", 0.3889, 0.7202, 0.4289], ["O", "4e", 0.4004, 0.1126, 0.9095], ["O", "4e", 0.4655, 0.6624, 0.0918]], "relaxed_in": "PBE0", "starting_structure": "a measured one from the Crystallography Open Database", "before_relaxation": {"space_group": "P2_1/c", "cell": {"a": 7.85, "b": 9.95, "c": 14.381, "beta": 120.96}, "sites": [["Ca", "4e", 0.0176, 0.1179, 0.3476], ["Ca", "4e", 0.3633, 0.0809, 0.0667], ["B", "4e", 0.083, 0.568, 0.681], ["B", "4e", 0.131, 0.709, 0.551], ["B", "4e", 0.221, 0.108, 0.802], ["B", "4e", 0.224, 0.18, 0.208], ["B", "4e", 0.278, 0.673, 0.869], ["B", "4e", 0.29, 0.586, 0.035], ["B", "4e", 0.303, 0.106, 0.654], ["B", "4e", 0.436, 0.707, 0.541], ["O", "4e", 0.008, 0.147, 0.926], ["O", "4e", 0.069, 0.025, 0.802], ["O", "4e", 0.121, 0.654, 0.044], ["O", "4e", 0.149, 0.25, 0.261], ["O", "4e", 0.197, 0.049, 0.178], ["O", "4e", 0.219, 0.577, 0.916], ["O", "4e", 0.221, 0.668, 0.761], ["O", "4e", 0.259, 0.637, 0.538], ["O", "4e", 0.272, 0.037, 0.725], ["O", "4e", 0.31, 0.054, 0.57], ["O", "4e", 0.317, 0.248, 0.663], ["O", "4e", 0.386, 0.719, 0.426], ["O", "4e", 0.397, 0.11, 0.912], ["O", "4e", 0.471, 0.665, 0.093]]}}, "values": {"volume_Å3_per_atom": 10.01, "density_g_per_cm3": 2.7, "formation_energy_eV_per_atom": -2.724, "band_gap_eV": 8.26, "least_direct_gap_eV": 8.26, "magnetic_order": "none"}, "measured": ["The calculation began from the structure of COD 1531019 (Zayakina and Brovkin, Kristallografiya, 1977)."], "notes_on_the_results": {"notes": ["Relaxed CaB₄O₇: space group P2_1/c, 96 atoms in the primitive cell, 10.01 Å³ per atom, 2.70 g/cm³", "Neighbours: Ca1 has 8 O at 2.34 to 2.94 Å [1 more O at 3.44 Å]. Ca2 has 9 O (7 at 2.26 to 2.63 and 2 at 3.23 to 3.24 Å) [2 more O at 3.60 to 3.61 Å]. B1, B3, B6 and B8 have 4 O at 1.41 to 1.53 Å. B2, B4, B5 and B7 have 3 O at 1.34 to 1.40 Å. O1 and O13 have 2 B at 1.40 to 1.52 Å (117 to 129° apart) and 2 Ca at 2.39 to 2.61 Å. O2, O3, O4, O6, O11 and O12 have 2 B at 1.36 to 1.52 Å (117 to 128° apart) and 1 Ca at 2.34 to 2.38 Å. O5, O7 and O10 have 2 B at 1.34 to 1.47 Å (126 to 138° apart) and 1 Ca at 2.63 to 2.94 Å. O8 has 2 B at 1.35 and 1.53 Å (120° apart) and 1 Ca at 2.26 Å. O9 has 2 B at 1.36 and 1.50 Å (122° apart) and 2 Ca at 2.42 and 3.24 Å. O14 has 2 B at 1.41 and 1.42 Å (110° apart). The shortest Ca–B distance is 2.85 Å and Ca–Ca 3.85 Å.", "Formation energy: −2.724 eV per atom, from fcc Ca (space group Fm-3m), α-rhombohedral B (space group R-3m) and O₂ molecules.", "Magnetism: no moments.", "r²SCAN had relaxed the crystal to 9.88 Å³ per atom.", "Band gap (PBE0): 8.26 eV, direct, at Γ. On this structure r²SCAN's gap is 6.29 eV, and direct."]}, "run_times": {"this_calculation": ["The learned potential PET-MAD, first guess at the structure, which DFT may not use (96 atoms): 63 s on 4 vCPUs (AMD EPYC).", "r²SCAN single point, 3 runs (96 atoms): from 21 s (12 k-points, spin-polarised) to 37 s (54 k-points) on 16 vCPUs (AMD EPYC), summing to 86 s.", "r²SCAN single point (96 atoms, 4 k-points): 28 s on 4 vCPUs (Intel Xeon).", "r²SCAN relaxation (96 atoms, 12 k-points, 6 steps): 23 s on 16 vCPUs (AMD EPYC).", "PBE0 relaxation (96 atoms, 4 k-points, 6 steps): 2.5 min on 32 vCPUs (Intel Xeon).", "r²SCAN single point with band energies, 2 runs (96 atoms, 12 k-points): 31 s (bands at 5 k-points) and 55 s (bands at 55 k-points) on 16 vCPUs (AMD EPYC).", "PBE0 single point (96 atoms, 8 k-points): 48 s on 32 vCPUs (AMD EPYC).", "Together these used 2.7 vCPU-hours."]}}